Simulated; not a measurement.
{"formula": "C13H14O2", "space_group": "P2_1", "property": "refractive index and optical absorption", "method": {"name": "r²SCAN+rVV10 by independent particles, moved to HSE06's gap, without excitons, local fields, phonons or spin–orbit coupling", "program": "dft", "known_error": "In our tests on three crystals of molecules or rare-gas atoms the refractive index was 6 to 9% too high, partly because their relaxed cells are denser than the measured ones."}, "notes": ["Local fields, which are strong in a molecule or a molecular ion, would lower the index most along its bonds, and can halve the birefringence, though they hardly changed a carbonate's.", "The onsets rest on HSE06's gap, which is too narrow in such crystals, and leave out excitons, which lower a real edge and so take back much of that error, or reverse it. In our two tests, that gap lay 0.3 and 0.4 eV above the measured edge of absorption.", "Coordinates of k are in the reciprocal axes of the conventional cell.", "The remaining notes are on the crystal's structure and ground state.", "In a crystal of molecules, the gap in r²SCAN+rVV10 was typically 35 to 45% narrower than by G₀W₀ in our tests."], "caution": "The crystal's structure or ground state is in some doubt; see the notes after the results.", "structure": {"cell": {"a": 6.063, "b": 11.399, "c": 7.555, "beta": 106.97}, "sites": [["C", "2a", 0.035, 0, 0.3541], ["C", "2a", 0.1105, 0.3487, 0.4687], ["C", "2a", 0.1231, 0.7049, 0.1341], ["C", "2a", 0.1529, 0.4159, 0.6387], ["C", "2a", 0.1685, 0.6489, 0.3053], ["C", "2a", 0.2758, 0.7862, 0.1016], ["C", "2a", 0.3512, 0.4002, 0.7811], ["C", "2a", 0.3708, 0.6732, 0.4426], ["C", "2a", 0.3905, 0.0477, 0.0007], ["C", "2a", 0.391, 0.4721, 0.9559], ["C", "2a", 0.3781, 0.3977, 0.1218], ["C", "2a", 0.4813, 0.8147, 0.2393], ["C", "2a", 0.4753, 0.2541, 0.5922], ["H", "2a", -0.0328, 0.685, 0.0249], ["H", "2a", 0.0245, 0.5911, 0.6609], ["H", "2a", 0.1001, 0.9804, 0.2369], ["H", "2a", 0.0476, 0.5852, 0.3294], ["H", "2a", 0.1783, 0.9929, 0.4803], ["H", "2a", 0.2349, 0.8261, 0.9664], ["H", "2a", 0.2317, -0.0031, 0.9564], ["H", "2a", 0.2061, 0.3606, 0.0982], ["H", "2a", 0.2487, 0.5343, 0.9307], ["H", "2a", 0.3916, 0.1079, 0.8884], ["H", "2a", 0.3866, 0.1008, 0.1203], ["H", "2a", 0.4134, 0.6304, 0.5764], ["H", "2a", 0.4125, 0.4538, 0.2441], ["H", "2a", 0.4965, 0.8267, 0.8461], ["O", "2a", 0.0603, 0.8553, 0.6643], ["O", "2a", 0.2771, 0.271, 0.4533]], "relaxed_in": "r²SCAN+rVV10", "starting_structure": "a measured one from the Crystallography Open Database"}, "values": {"refractive_index_at_long_wavelengths": 1.79, "electronic_permittivity": 3.21, "refractive_index_at_589_nm": 1.86, "refractive_index_at_589_nm_by_polarisation": {"at 25° from c": 1.73, "along b": 1.74, "at 42° from a": 2.09}, "birefringence_at_long_wavelengths": 0.29, "birefringence_at_589_nm": 0.364, "abbe_number": 14, "onset_of_direct_absorption_at_1_per_μm_eV": 3.73, "onset_above_band_gap_eV": 0.0, "onset_of_direct_absorption_at_10_per_μm_eV": 3.74, "direct_absorption_at_589_nm_per_μm": 0, "efficiency_of_an_ideal_solar_cell_0.5_μm_thick_by_direct_absorption_percent": 0.5}, "ground_state": {"method": "r²SCAN+rVV10", "program": "dft", "energy_above_hull_meV_per_atom": 146, "magnetic_order": "none"}, "notes_on_the_results": {"notes": ["Every transition is moved up by 0.71 eV, which makes the least direct gap 3.73 eV, as in HSE06. That is also its band gap.", "The transition across r²SCAN+rVV10's least direct gap, at the zone-boundary point k = (0, 0, 0.5), is allowed: its Kane energy 2|p|²/m is 1.54 eV, as a mean over polarisations. That is summed over the 2 transitions within about 0.03 eV of the lowest. Another strong transition lies only 0.11 eV higher, and isn't counted.", "Some polarisation reaches 1 per μm at 3.73 eV, and at 4.30 eV all of them do, a spread of 0.57 eV. The first polarisation lies nearly perpendicular to the bc plane and the last at 16° from c, 82° apart.", "Up to 11 eV, the mean ε₂, smoothed by 0.1 eV, has peaks of 3.9 at 3.9 eV, 4.9 at 5.9 eV, 1.1 at 7.2 eV and 1.0 at 8.3 eV.", "The remaining notes are on the crystal's structure and ground state.", "Its volume ends 9% smaller and its cell's a ends 6% shorter than in the measured structure from which it began. The calculation leaves out thermal and zero-point expansion."]}, "run_times": {"this_property": ["HSE06 single point with band energies (58 atoms, 12 k-points, bands at 6 k-points): 29 s on 16 vCPUs (AMD EPYC).", "r²SCAN+rVV10 single point with independent-particle optics (58 atoms, 40 k-points, 207 bands, k·p interpolation between the k-points): 45 s on 16 vCPUs (AMD EPYC).", "r²SCAN+rVV10 single point with independent-particle optics (58 atoms, 40 k-points, 1 k-point for the optics, 78 empty bands): 44 s on 16 vCPUs (Intel Xeon).", "Together these used 31 vCPU-minutes."]}}